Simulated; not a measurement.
{"formula": "Sr2P2S6", "space_group": "P2_1/c", "property": "point defect", "of": {"defect": "S vacancy", "site": ["S", "4e", 0.3602, 0.5037, 0.2589]}, "method": {"name": "r²SCAN supercell at one k-point, searched from several starting structures in PBEsol, corrected for its size, and set against HSE06's band edges", "program": "VASP 6.6.1, with our DFT code for the band edges and the permittivity, and pydefect 0.10.1 for the correction", "known_error": "Seven anion vacancies' levels were 0.6 eV from measured ones on average; formation energies were 0.5 eV off for Schottky and Frenkel pairs, nearly all in halides, and a like calculation of neutral oxygen vacancies was 0.8 eV off."}, "notes": ["The remaining notes are on the crystal's structure and ground state.", "The gap in r²SCAN is typically 20 to 30% too narrow, by our tests."], "caution": "Some of these results are doubtful; see the notes after them.", "structure": {"cell": {"a": 6.717, "b": 7.632, "c": 11.436, "beta": 124.27}, "sites": [["Sr", "4e", 0.2092, 0.1132, 0.2493], ["P", "4e", 0.1285, 0.6071, 0.0655], ["S", "4e", 0.0894, 0.2025, 0.9415], ["S", "4e", 0.2794, 0.688, 0.9633], ["S", "4e", 0.3602, 0.5037, 0.2589]], "relaxed_in": "r²SCAN", "starting_structure": "a calculated one from the Materials Project"}, "values": {"host_band_gap_eV": 4.27, "stable_charges": [2, 1, 0], "further_charges_may_be_stable": true, "transition_levels": [{"charges": "+2/+1", "above_valence_band_eV": 0.32, "below_conduction_band_eV": 3.95}, {"charges": "+1/0", "above_valence_band_eV": 0.8, "below_conduction_band_eV": 3.47}], "formation_energy_with_fermi_level_at_valence_band_top_eV": {"+2": -0.5, "+1": -0.17, "0": 0.63}, "formation_energy_with_fermi_level_in_mid_gap_eV": 0.63, "growth_for_these_energies": {"favours_the_defect": "most", "chemical_potentials_from_elements_at_0_K_eV": {"S": -0.85}, "in_equilibrium_with": ["elemental P", "solid SrS from the Materials Project"]}, "opposite_growth": {"chemical_potentials_from_elements_at_0_K_eV": {"S": 0.0}, "in_equilibrium_with": ["elemental S"], "adds_to_formation_energy_eV": 0.85}, "unpaired_electrons": {"+2": 0, "+1": 1, "0": 0}, "capture_of_a_carrier": {"charge_before": 1, "captures": "electron", "zero_phonon_line_eV": 3.47, "relaxation_energy_eV": 0.83, "mean_phonon_energy_meV": 40, "huang_rhys_factor": 20.6, "classical_barrier_to_nonradiative_capture_eV": 2.1, "emission_peak_if_radiative_eV": 2.64, "emission_width_at_300_K_eV": 0.53}}, "ground_state": {"method": "r²SCAN", "program": "our DFT code", "energy_above_hull_meV_per_atom": 0, "magnetic_order": "none"}, "notes_on_the_results": {"notes": ["Charges from +2 to −2 were calculated, in a supercell of 60 atoms whose images lie 10.2 Å apart. There, at one mean-value k-point, away from Γ, VASP relaxed eleven defect structures with PBEsol, and then, with r²SCAN, the best at each charge that the defect held. A relaxation stops, often at its first step in the second functional, once it is predicted to gain under 4 meV more in the first or 8 meV in the second, and that gain is counted. One that runs out of steps may have up to 50 meV left. The size correction (after Kumagai and Oba) uses a static permittivity of 7.9 to 8.9 by axis. Of three sites it is on the one that is lowest at a charge of 0, by 0.11 and 0.20 eV in PBEsol. Its other charges were started only there, and on another site its levels may differ.", "Aligned by the mean electrostatic potential, HSE06's valence-band top lies 0.44 eV below r²SCAN's, and its conduction-band bottom 0.26 eV above r²SCAN's, whose gap is 3.57 eV with the supercell's settings. Unless it is said below, a deep level stays put while those edges move, so its depth changes by that edge's shift.", "At a charge of 0, its nearest P (at first 2.02 Å away) moves about 0.25 Å inwards. At a charge of +1, with one unpaired electron and 76% of the atoms' spin on one P and two S, its nearest P (at first 2.02 Å away) moves about 0.05 Å outwards. At a charge of +2, its nearest P (at first 2.02 Å away) moves about 0.55 Å outwards. At a charge of −2, its nearest P (at first 2.02 Å away) moves about 0.7 Å inwards.", "At a charge of +1 the defect can capture an electron from the conduction-band bottom, which frees 3.47 eV. The atoms then move, by 3.8 amu^½ Å in mass-weighted distance, and give 0.83 eV to phonons, so the emission peaks at 2.64 eV. Of that relaxation, 0.17 eV is the correction for the cell's size, mostly for the ions' polarisation beyond it. The motion and its forces are only those within the cell. By the forces that set off that motion, the phonons' mean energy is 40 meV, and so the Huang–Rhys factor is 21. That makes the band 0.43 eV wide at half its height in the cold, and 0.53 eV at 300 K. The two states' parabolas cross 2.1 eV up, which is the classical barrier to capture without light. Any error in HSE06's gap passes into these energies. Stiff modes rule the phonons' mean energy, so the Huang–Rhys factor is a lower bound. The electron is taken from its band's edge, though by this method it first traps itself in this crystal, by 0.61 eV, which would lower the zero-phonon line by as much. In our tests in GaN, this method's emission peaks were 0.15 to 0.9 eV too low.", "At a charge of −2, but for the move of the conduction-band bottom to HSE06's, electrons are bound hardly more deeply than in the perfect crystal, if at all, and may lie on the host. So that charge isn't counted. A separate search, for the crystal's doping limits, found this defect lower, with a formation energy at the valence-band top of −0.69 eV at a charge of +2, 7.59 eV at −2, 11.99 eV at −3 and 15.80 eV at −4, though perhaps on another site. So a stable charge or a level may be missing or wrong here. Whether a charge more negative than 0 is stable isn't known, since that turns on an energy that this method can't give.", "These numbers aren't settled, and are only for information. With the Fermi level at the valence-band top, the formation energy came out at 4.51 eV at a charge of −1 and 8.39 eV at −2. Counted from the valence-band top, the runs put the level (0/−2) at 3.88 eV.", "With the Fermi level less than 0.25 eV above the valence-band top its energy is below zero, so it would form until it had pushed the Fermi level back.", "The level (+2/+1) lies inside r²SCAN's own valence band, and would leave the gap if it moved with that edge to HSE06's. By this method, the last hole at a charge of +2 is bound hardly more deeply, if at all, than one that traps itself in the perfect crystal, which gains perhaps 0.19 eV with its self-interaction avoided. So it may belong or pass to the host, and that charge may not be stable. HSE06 often makes so wide a gap too narrow, by a few tenths of an eV or, in the widest, by over 2 eV, so levels may lie further from one edge or both than is given, and one just inside the true gap may be missed. The edges' error also passes into the formation energies of charged states, and of those with a shallow or localised carrier."]}, "run_times": {"this_property": ["Our DFT code, r²SCAN single point (20 atoms, 24 k-points): 18 s on 4 vCPUs (Intel Xeon Platinum 8259CL).", "Our DFT code, HSE06 single point with band energies (20 atoms, 12 k-points, bands at 1 k-point): 78 s on 16 vCPUs (AMD EPYC).", "Our DFT code, r²SCAN single point with band energies (20 atoms, 36 k-points, bands at 4 k-points): 17 s on 4 vCPUs (AMD EPYC).", "Our DFT code, r²SCAN DFPT Γ-point phonons, permittivity and Born charges with their ground state (20 atoms, 24 k-points, further k-points of its own for the field's response): 48 s on 16 vCPUs (AMD EPYC).", "pydefect, finite-size charge corrections, 13 runs: 2 s each on 4 vCPUs, summing to 26 s.", "Its runs, timed or not, include those on the perfect crystal, and any on an element, but not those behind its hull of competing phases."]}}